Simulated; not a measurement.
{"formula": "Sr3Sn2S7", "space_group": "Pbam", "property": "refractive index and optical absorption", "method": {"name": "r²SCAN by independent particles, moved to HSE06's gap, without excitons, local fields, phonons or spin–orbit coupling", "program": "dft", "known_error": "In our tests on 54 crystals with direct gaps over 1.2 eV, it missed the refractive index measured below the gap by 3% on average, while Abbe numbers were about a quarter too high, and absorption near the edge was often only half the measured."}, "notes": ["The onsets share the error of HSE06's gap. In our tests on 150 semiconductors to which it gave 1 to 4 eV, HSE06 missed the measured gap by 0.3 eV on average, and was up to about 1 eV too narrow in ionic ones."], "caution": "Some of these results are doubtful; see the notes after them.", "values": {"refractive_index_at_long_wavelengths": 2.46, "electronic_permittivity": 6.05, "refractive_index_at_589_nm": 2.66, "refractive_index_at_589_nm_by_polarisation": {"along a": 2.75, "along b": 2.66, "along c": 2.56}, "birefringence_at_long_wavelengths": 0.174, "birefringence_at_589_nm": 0.189, "abbe_number": null, "onset_of_direct_absorption_at_1_per_μm_eV": 1.53, "onset_above_band_gap_eV": 0.33, "onset_of_direct_absorption_at_10_per_μm_eV": 2.83, "direct_absorption_at_589_nm_per_μm": 3.9, "efficiency_of_an_ideal_solar_cell_0.5_μm_thick_by_direct_absorption_percent": 23.0}, "structure": {"cell": {"a": 11.525, "b": 12.855, "c": 4.008}, "sites": [["Sr", "2a", 0, 0, 0], ["Sr", "4g", 0.1151, 0.3482, 0], ["Sn", "4h", 0.2166, 0.6034, 0.5], ["S", "2d", 0, 0.5, 0.5], ["S", "4g", 0.1485, 0.7007, 0], ["S", "4h", 0.0843, 0.1752, 0.5], ["S", "4h", 0.2041, 0.9309, 0.5]], "relaxed_in": "r²SCAN", "starting_structure": "a calculated one from the Materials Project"}, "ground_state": {"method": "r²SCAN", "program": "dft", "energy_above_hull_meV_per_atom": 19, "magnetic_order": "none"}, "notes_on_the_results": {"notes": ["Every transition is moved up by 0.54 eV, which makes the least direct gap 1.34 eV, as in HSE06. The band gap in HSE06 is 1.21 eV, and without phonons nothing is absorbed between the two.", "The transition across r²SCAN's least direct gap, at Γ, is weak: its Kane energy 2|p|²/m is 0.14 eV, as a mean over polarisations (0.00 along a, 0.00 along b and 0.43 along c). The first transition at that point whose mean Kane energy is 1 eV or more lies 0.16 eV higher.", "Some polarisation reaches 1 per μm at 1.49 eV, and at 1.85 eV all of them do, a spread of 0.36 eV. By axis, it is first reached at 1.49 eV along a, 1.56 eV along b and 1.85 eV along c.", "Up to 8 eV, the mean ε₂, smoothed, has a peak of 9.0 at 6.1 eV.", "Light of 589 nm lies above the direct gap, so the index there is the real part of a complex one, which we haven't tested and which can change fast with the wavelength. The mean index rises by 0.0682 from 656 to 486 nm, for an Abbe number of 24.3, which doesn't count, since the crystal absorbs at or near those wavelengths.", "Sunlight (AM1.5G) offers 39.7 mA/cm² above the band gap of 1.21 eV, of which a film 500 nm thick on a mirror, with no reflection at its front, absorbs 27.7 by direct transitions. With only the radiative loss of a perfect absorber with that gap, a film's efficiency would be 23.0%.", "The remaining notes are on the crystal's structure and ground state.", "At its size, the gap in r²SCAN is typically 20 to 40% too narrow, by our tests, and can be under half the real one."]}, "run_times": {"this_property": ["HSE06 single point (24 atoms, 32 k-points): 35 s on 32 vCPUs (AMD EPYC).", "r²SCAN single point with independent-particle optics, 2 runs (24 atoms, 81 k-points): 25 s (1 k-point for the optics, 66 empty bands) and 5.4 min (138 empty bands) on 16 vCPUs (AMD EPYC).", "Together these used 1.9 vCPU-hours."]}}